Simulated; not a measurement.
{"formula": "Ti3NiIr2InAl2", "space_group": "Amm2", "property": "optical response and colour of a metal", "method": {"name": "r²SCAN", "program": "dft", "known_error": "In our tests on 21 metals, its reflectance near 633 nm missed the measured one by 4 percentage points in the median, but by 19 to 28 in copper, TiN and AuAl₂, and in an earlier test by 38 in VN."}, "notes": ["The spectrum is that of independent particles, without local fields or spin–orbit coupling. The free electrons' damping isn't calculated, but taken as 0.1 eV. The transitions between bands are smeared by 0.1 eV, and their lifetimes, which would smooth peaks and dips, are left out.", "A reflectance is a flat surface's at normal incidence, and the colour is that of its mirror reflection in daylight. They and ε are means over polarisations. The film is free-standing and has that mean ε, and the sunlight is AM1.5G. The sphere is far smaller than the wavelength, and a value for a range is a mean over photon energy.", "The lowest plasmon is taken as the first energy at which ε₁ rises through zero with an ε₂ under 2, or under 5 if that zero is sharp. The strongest peak of energy loss can lie far higher. Over 8 eV ε₁ often grazes zero, so the plasmon can be many eV wide, and another zero could have counted. Its energy hasn't been tested against measurement."], "values": {"unscreened_plasma_energy_of_free_electrons_eV": 1.39, "least_unscreened_plasma_energy_over_polarisations_eV": 0.84, "polarisation_of_plasmon_and_onset": "along a", "lowest_plasmon_eV": 14.78, "interband_onset_eV": null, "reflectance_percent": {"450 nm": 54, "550 nm": 54, "633 nm": 57, "650 nm": 58}, "permittivity_at_633_nm": {"ε1": 2.8, "ε2": 27}, "interband_ε2": {"0.5 eV": 7.3, "0.75 eV": 17, "1 eV": 45, "1.25 eV": 44, "1.5 eV": 39, "2 eV": 26, "3 eV": 19, "5 eV": 10}, "colour_CIELAB": {"L*": 78, "a*": 3, "b*": 0, "C*": 3}, "sunlight_absorbed_by_an_opaque_piece_percent": 42, "daylight_through_a_10_nm_film_percent": 19, "width_of_hyperbolic_range_eV": 0.0, "absorption_of_a_small_sphere_in_water_um2_per_um3": {"400 to 700 nm": 11, "700 to 1350 nm": 2.7}, "mean_interband_ε2_from_800_to_2500_nm": 32}, "structure": {"cell": {"a": 3.043, "b": 12.51, "c": 7.231}, "sites": [["Ti", "2a", 0, 0, 0], ["Ti", "4d", 0, 0.1997, 0.4217], ["Ni", "2a", 0, 0, 0.6414], ["Ir", "4e", 0.5, 0.1703, 0.1077], ["In", "2b", 0.5, 0, 0.3549], ["Al", "4e", 0.5, 0.1343, 0.7487]], "relaxed_in": "r²SCAN", "starting_structure": "a calculated one from the Open Quantum Materials Database"}, "ground_state": {"method": "r²SCAN", "program": "dft", "energy_above_hull_meV_per_atom": 30, "magnetic_order": "none"}, "notes_on_the_results": {"notes": ["The free electrons' plasma energy is 1.39 eV (2.1 along a, 0.9 along b and 0.8 along c). The plasmon is given for light polarised along a, where the crystal conducts best. That polarisation's ε₁ first rises through zero at 0.31 eV, but with an ε₂ of 15 that is too damped to count as a plasmon. The lowest zero that is sharp, or has little loss, is the plasmon at 14.78 eV.", "Up to 8 eV, the mean ε₂ of the transitions between bands has a local peak of 50 at 1.1 eV. For light polarised along a, the ε₂ of the transitions between bands is already over 1 at 0.3 eV, the lowest energy that is looked at, so no onset is given. A clear window, in which it stays under 1 just above the plasmon, is looked for only where the plasmon lies under 5 eV.", "At 633 nm, depending on the polarisation, it reflects 56% along a, 59% along b and 57% along c, a contrast of 3 points.", "The absorption of a small sphere of it in water has no strong, clear peak between 0.5 and 5 eV, but rises to 53 μm² per μm³ by 5 eV. The sphere's plasmon needs ε₁ near −3.5 and a small ε₂.", "From 3.25 eV to 4.15 eV, ε₁ is negative for one polarisation and positive for another, and that is the widest of several such stretches. But to count as hyperbolic it has to be larger in size than ε₂ in both, and no such range is 0.05 eV wide. Within that stretch it comes nearest at 3.92 eV, where ε is −6.5 + 15i along a, 2.3 + 14i along b and 1.7 + 14i along c."]}, "run_times": {"this_property": ["r²SCAN single point with independent-particle optics (9 atoms, 432 k-points, 108-point k-mesh for the optics, 127 bands, k·p interpolation between the k-points): 75 s on 4 vCPUs (AMD EPYC)."]}}